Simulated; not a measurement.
{"material": "amorphous Zr₂Al₂O₇", "defect": "Zr in place of Al", "method": "These results are calculated by density functional theory, in the hybrid HSE06 unless a key names another functional. The film is modelled by 6 periodic cells, with no surface, which were chosen from 8 for a low energy and a wide gap. First the learned potential PET-MAD-S 1.6 quenched them from the melt at about 60 K/ps, with springs to keep hot anions from pairing. r²SCAN then aged each by keeping whichever of over 100 local disturbances lowered it, and r²SCAN+rVV10 relaxed it to zero stress. Plain r²SCAN then relaxed its atoms once more. Each site is a random Al atom of a cell. The film only relaxes about the defect, and isn't melted or annealed with it, so an impurity that was there during growth may be bonded otherwise. Our plane-wave PAW DFT code relaxed each charge at fixed volume and spin, first in r²SCAN (500 eV) from distorted starts and from the neighbouring charges' structures, and then in HSE06 (450 eV) from the best of those, at Γ. Spin–orbit coupling and zero-point motion are left out. Charged cells have Kumagai and Oba's correction, and vertical levels that of Gake et al., both in our own code, with the film's dielectric constants from perturbation theory in r²SCAN, at Γ in one to three of its cells.", "known_error": "In our tests, mostly on vacancies, H and main-group guests in oxides and nitrides, a site's thermodynamic level in HSE06 moved by 0.05 eV in VASP at the same structures (root mean square), by 0.2 in a cell four times as large, and by 0.2 with 60% more starts, which moved a mean of six sites by 0.1. Most hardly moved, and a few by 1 eV or more. Those starts moved HSE06's vertical levels by 0.4 eV, and formation energies in both HSE06 and r²SCAN by 0.2, apart from two sites in Si₃N₄. Where we compared them, HSE06's gaps of such cells lay from about 1.5 eV under measured ones (SiO₂ and AlN) to about 1 over (Nb₂O₅), so whether a level near an edge is in a real film's gap isn't settled.", "check_against_measurements": "In HSE06, eleven vertical levels in amorphous oxides were 0.9 eV from measured absorption, photoemission and detrapping energies (root mean square), which misses our bar of 0.6, though an absorption also has the attraction that these leave out. The error in a change was 1.2 eV, against 2.1 for predicting none. HSE06's thermodynamic levels in two silicate glasses failed against redox potentials in melts: under 80% of pairs were in order, and changes were worse than predicting none. A melt compensates each charge and these cells don't, and the errors follow the defect's charge, by about 1 eV for each unit.", "definitions": "A level is the Fermi level at which two relaxed charges are equal in energy, whatever barrier lies between them. A vertical level keeps the atoms of its first charge, and has no attraction between electron and hole. Each method's edges are its own highest filled and lowest empty levels of the same cell with nothing added. They can be tail states, and they and the film's own traps can lie on the miscoordinated atoms that a fast quench leaves. U is the level at which a charge gains an electron less that at which it loses one. It is given only at sites where every carrier is on or beside the defect, and the spin on the Zr changes in both steps with no bond between anions made or broken, so its mean needn't be the difference of the mean levels. A carrier counts as spread if under about half of it lies in a sphere of 15 atoms' volume. So small a cell can't hold a shallow, hydrogen-like state. A state with no unpaired electron is spin-restricted. Each method has its own state of each charge, which is the lowest that it found, except that one with a spread carrier has to be 0.7 eV lower to count, and one with a carrier trapped elsewhere 0.5 eV. Charges that weren't tried can be lower, as the film itself can trap further carriers. A bond is any contact within 0.45 Å of the covalent radii's sum that no third atom bridges at over 80°. Formation energies have the Fermi level at the method's own valence edge, and exchange atoms with ω-Zr and fcc Al. They leave out what the glass itself gained, where undoing the defect shows a gain. If the Zr held all the change, its formal valence would be the charge plus 3. An atom's spin or share is that in its Voronoi cell.", "charges_tried": ["+1", "0", "−1"], "site": "3 of 6", "place_angstrom": [8.22, 5.97, 4.53], "bonds_of_the_Al_that_was_there_in_r2scan": "O at 1.73, O at 1.78, O at 1.78, O at 1.80 Å", "the_host_cells_atoms_by_number_of_bonds_in_r2scan": {"Al": {"4": 6, "5": 11, "6": 3}, "O": {"2": 1, "3": 41, "4": 27, "5": 1}, "Zr": {"6": 5, "7": 9, "8": 6}}, "structure_before_relaxing_made_from_the_r2scan_host": {"lattice_angstrom": [[10.714, -0.112, -0.117], [-0.111, 10.955, 0.181], [-0.117, 0.184, 10.579]], "positions_angstrom": {"Al1": [-0.12, 9.54, 8.45], "Al2": [1.67, 11.92, 8.99], "Al3": [3.03, 5.37, 9.95], "Al4": [2.36, 6.04, 5.57], "Al5": [3.88, 1.42, 3.73], "Al6": [2.24, 8.37, 7.06], "Al7": [3.09, 9.42, 4.25], "Al8": [5.32, 5.04, 1.35], "Al9": [0.44, 10.5, 5.94], "Al10": [8.19, 6.18, 1.5], "Al11": [6.21, 10.92, 4.42], "Al12": [10.07, 7.25, 6.2], "Al13": [9.05, 4.87, 7.51], "Al14": [2.43, 8.72, 9.98], "Al15": [0.48, 9.7, 2.77], "Al16": [6.4, 0.67, 9.99], "Al17": [9.58, 0.92, 4.0], "Al18": [8.04, 8.99, 10.18], "Al19": [10.27, 1.46, 7.39], "O20": [3.46, 7.43, 6.14], "O21": [1.35, 4.75, 6.34], "O22": [5.18, 2.95, 7.46], "O23": [4.55, 4.38, 10.53], "O24": [7.58, 3.0, 1.59], "O25": [10.49, 10.19, 4.18], "O26": [0.03, 1.33, 9.42], "O27": [7.52, 8.66, 8.51], "O28": [3.18, 10.85, 3.2], "O29": [9.52, 5.05, 0.88], "O30": [9.71, 9.64, 9.77], "O31": [1.08, 7.31, 6.11], "O32": [3.54, 7.08, 9.63], "O33": [7.69, 10.77, 10.78], "O34": [8.66, 0.64, 7.5], "O35": [5.28, 4.23, 2.88], "O36": [8.04, 10.95, 4.48], "O37": [4.25, 8.09, 3.63], "O38": [9.62, 4.55, 9.16], "O39": [3.62, 9.01, 1.01], "O40": [9.45, 2.41, 0.06], "O41": [1.24, 5.3, 9.75], "O42": [9.86, 9.13, 6.68], "O43": [9.32, 5.28, 5.77], "O44": [4.66, 10.03, 5.07], "O45": [3.22, 2.28, 2.34], "O46": [9.79, 1.19, 2.27], "O47": [10.56, 1.17, 5.52], "O48": [6.85, 3.41, 5.56], "O49": [5.54, 9.14, 7.09], "O50": [0.85, 3.25, 1.36], "O51": [8.86, 7.26, 0.18], "O52": [2.43, 5.87, 3.78], "O53": [8.99, 2.66, 4.07], "O54": [9.31, 3.02, 7.04], "O55": [4.94, 0.8, 0.14], "O56": [1.74, 8.62, 3.27], "O57": [7.41, 7.53, 2.46], "O58": [2.77, 5.2, 1.28], "O59": [2.07, 10.51, 10.01], "O60": [8.18, 5.06, 3.06], "O61": [6.55, 6.13, 5.12], "O62": [6.73, 2.38, 9.48], "O63": [6.9, 5.35, 0.56], "O64": [1.14, 8.31, 8.6], "O65": [1.11, 2.54, 7.71], "O66": [3.78, 1.5, 5.49], "O67": [9.22, 7.45, 4.58], "O68": [6.28, -2.27, 10.36], "O69": [6.42, 0.61, 5.99], "O70": [7.17, 8.8, 5.33], "O71": [0.19, 4.42, 3.54], "O72": [3.35, 1.3, 7.99], "O73": [9.58, 9.36, 1.94], "O74": [1.88, 2.93, 4.71], "O75": [3.47, 9.21, 8.28], "O76": [1.38, 7.54, 0.54], "O77": [9.65, 6.64, 7.86], "O78": [4.77, 6.65, 1.66], "O79": [1.06, -0.05, 1.41], "O80": [2.39, 2.13, 10.19], "O81": [5.61, 6.62, 7.51], "O82": [6.43, 9.87, 2.97], "O83": [0.66, 10.96, 7.73], "O84": [7.36, 4.45, 8.02], "O85": [3.86, 4.81, 5.86], "O86": [3.2, 4.16, 8.53], "O87": [5.94, 11.2, 8.5], "O88": [2.13, 9.81, 5.86], "O89": [5.67, 1.46, 3.52], "Zr90": [3.04, 0.32, 0.98], "Zr91": [10.71, 3.5, 5.26], "Zr92": [9.77, 0.45, 11.0], "Zr93": [5.72, 4.83, 6.61], "Zr94": [4.5, 0.0, 6.83], "Zr95": [7.2, 2.18, 7.24], "Zr96": [2.76, 7.1, 2.16], "Zr97": [7.54, 9.91, 7.02], "Zr98": [5.23, 8.06, 8.8], "Zr99": [9.63, 3.32, 2.13], "Zr100": [2.14, 3.94, 2.8], "Zr101": [8.36, 9.04, 3.54], "Zr102": [10.45, 6.58, 9.86], "Zr103": [5.53, 8.5, 1.83], "Zr104": [5.37, 7.84, 5.46], "Zr105": [7.83, 4.01, 10.19], "Zr106": [4.36, 2.7, 9.4], "Zr107": [0.49, 3.38, 9.95], "Zr108": [6.79, 3.18, 3.46], "Zr109": [2.87, 3.12, 6.61], "Zr110": [8.22, 5.97, 4.53]}}, "gap_in_hse06_ev": 5.06, "gap_in_r2scan_ev": 3.94, "levels": [{"charges": "+1/0", "above_valence_edge_in_hse06_ev": 4.27, "below_conduction_edge_in_hse06_ev": 0.8, "above_valence_edge_in_r2scan_ev": 3.45}, {"charges": "0/−1", "above_valence_edge_in_hse06_ev": 4.38, "below_conduction_edge_in_hse06_ev": 0.68, "above_valence_edge_in_r2scan_ev": 3.69}], "vertical_levels": [{"from_charge": "0", "to_charge": "+1", "above_valence_edge_in_hse06_ev": 2.8, "below_conduction_edge_in_hse06_ev": 2.26}, {"from_charge": "−1", "to_charge": "0", "above_valence_edge_in_hse06_ev": 3.03, "below_conduction_edge_in_hse06_ev": 2.03}], "u_by_charge_in_hse06_ev": {"0": 0.12}, "states_in_hse06": [{"charge": "+1", "unpaired_electrons": 0, "lowest_of_the_charges_tried_at_fermi_levels": "below 4.27 eV", "formation_energy_in_r2scan_ev": -2.5, "correction_included_in_hse06_ev": 0.3, "bonds_of_the_added_Zr": "O at 1.93, O at 2.00, O at 2.04, O at 2.05, O at 2.21, O at 2.48 Å", "unpaired_electrons_tried_in_either_method": [0], "starts": {"HSE06": 1, "r²SCAN": 8}, "largest_force_ev_per_angstrom": 0.028, "relaxed_positions_of_atoms_that_moved_over_0.15_angstrom": {"O36": [8.04, 10.85, 4.63], "O43": [9.3, 5.42, 5.83], "O57": [7.56, 7.4, 2.64], "O61": [6.11, 6.07, 5.07], "O67": [9.52, 7.58, 4.52], "O70": [7.32, 8.42, 5.35], "Zr110": [8.0, 6.21, 4.46]}}, {"charge": "0", "unpaired_electrons": 1, "carriers": "on or beside the defect", "lowest_of_the_charges_tried_at_fermi_levels": "above 4.27 eV and below 4.38 eV", "formation_energy_in_r2scan_ev": 0.95, "bonds_of_the_added_Zr": "O at 1.97, O at 2.04, O at 2.06, O at 2.14, O at 2.39, O at 2.44 Å", "atoms_with_most_spin": [{"atom": "Zr110", "spin": 0.37}, {"atom": "Zr93", "spin": 0.23, "from_the_added_atom_angstrom": 3.2, "bonds": "O at 1.99, O at 2.03, O at 2.12, O at 2.13, O at 2.18, O at 2.21 Å"}], "unpaired_electrons_tried_in_either_method": [1], "starts": {"HSE06": 1, "r²SCAN": 11}, "largest_force_ev_per_angstrom": 0.026, "relaxed_positions_of_atoms_that_moved_over_0.15_angstrom": {"Al5": [3.68, 1.6, 3.79], "O21": [1.4, 4.55, 6.11], "O28": [3.02, 10.97, 3.27], "O31": [1.18, 7.14, 6.22], "O36": [8.01, 10.84, 4.61], "O37": [4.14, 8.19, 3.57], "O43": [9.47, 5.26, 5.83], "O45": [3.26, 2.24, 2.1], "O57": [7.5, 7.42, 2.65], "O61": [5.93, 6.1, 4.89], "O66": [3.78, 1.34, 5.6], "O67": [9.49, 7.52, 4.58], "O70": [7.3, 8.39, 5.37], "O71": [0.29, 4.12, 3.59], "O74": [2.51, 2.89, 4.43], "O81": [5.71, 6.59, 7.68], "Zr91": [10.55, 3.49, 5.34], "Zr104": [5.25, 7.93, 5.36], "Zr110": [7.95, 6.15, 4.62]}}, {"charge": "−1", "unpaired_electrons": 0, "carriers": "on or beside the defect", "lowest_of_the_charges_tried_at_fermi_levels": "above 4.38 eV", "formation_energy_in_r2scan_ev": 4.64, "correction_included_in_hse06_ev": -0.14, "bonds_of_the_added_Zr": "O at 2.01, O at 2.04, O at 2.06, O at 2.18, O at 2.39, O at 2.55 Å", "other_minima": [{"uncorrected_energy_over_this_in_hse06_ev": 0.25, "unpaired_electrons": 2, "carriers": "some trapped elsewhere in the film"}], "unpaired_electrons_tried_in_either_method": [0, 2], "starts": {"HSE06": 2, "r²SCAN": 14}, "largest_force_ev_per_angstrom": 0.013, "relaxed_positions_of_atoms_that_moved_over_0.15_angstrom": {"Al4": [2.5, 5.93, 5.53], "Al5": [3.74, 1.62, 3.76], "Al12": [10.25, 7.24, 6.24], "Al13": [8.74, 5.23, 7.51], "O21": [1.48, 4.54, 6.07], "O28": [3.03, 10.99, 3.26], "O31": [1.24, 7.13, 6.23], "O37": [4.13, 8.2, 3.54], "O43": [9.65, 5.31, 5.89], "O45": [3.27, 2.24, 2.06], "O54": [9.2, 2.88, 7.02], "O57": [7.47, 7.45, 2.62], "O61": [5.95, 6.11, 4.94], "O66": [3.77, 1.31, 5.59], "O67": [9.52, 7.52, 4.58], "O70": [7.33, 8.38, 5.35], "O71": [0.35, 3.99, 3.64], "O74": [2.71, 2.97, 4.4], "O77": [9.66, 6.82, 7.93], "O81": [5.68, 6.46, 7.97], "O84": [7.31, 4.28, 8.17], "O85": [3.9, 4.82, 6.0], "Zr91": [10.55, 3.5, 5.46], "Zr93": [5.83, 4.93, 6.71], "Zr100": [2.23, 3.92, 2.67], "Zr104": [5.27, 7.96, 5.27], "Zr110": [7.98, 6.16, 4.75]}}]}